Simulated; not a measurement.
{"formula": "Mn9Au31", "space_group": "P4/m", "property": "electric field gradients and quadrupole couplings", "method": {"name": "r²SCAN", "program": "dft", "known_error": "These runs use the DFT code's usual PAW data, as the ground state did."}, "notes": ["The gradients are for atoms at rest. Vzz is the tensor's principal value of largest size. A coupling is the size of eQVzz/h, for the isotope's tabulated quadrupole moment Q (Stone, IAEA, INDC(NDS)-0833, 2021). A site's number counts its element's sites in the structure's order.", "Spin–orbit coupling is left out, which can move the gradients at and beside Au. In our tests it moved some heavy elements' by next to nothing, and Bi's in Bi₂Se₃ by over half.", "The gradients are those of the magnetic state, whose order, uneven filling of the orbitals or slight distortion can give a site a gradient or an asymmetry that the structure's symmetry forbids. Where it makes a site's atoms differ, the largest is given. An NQR line leaves out the hyperfine field of that order, which would split it.", "The remaining notes are on the crystal's structure and ground state.", "r²SCAN can give a metal moments that are too large, or that the real one lacks, and can choose the wrong order."], "caution": "Some of these results are doubtful; see the notes after them.", "structure": {"cell": {"a": 12.986, "c": 4.034}, "sites": [["Mn", "1a", 0, 0, 0], ["Mn", "4j", 0.2975, 0.3981, 0], ["Mn", "4k", 0.0502, 0.6517, 0.5], ["Au", "1c", 0.5, 0.5, 0], ["Au", "2e", 0, 0.5, 0], ["Au", "4j", 0.0986, 0.3027, 0], ["Au", "4j", 0.0987, 0.7989, 0], ["Au", "4j", 0.1994, 0.5997, 0], ["Au", "4k", 0.048, 0.1491, 0.5], ["Au", "4k", 0.1503, 0.4506, 0.5], ["Au", "4k", 0.2532, 0.2518, 0.5], ["Au", "4k", 0.3509, 0.5479, 0.5]], "relaxed_in": "r²SCAN", "starting_structure": "a measured one from the Crystallography Open Database"}, "values": {"sites": {"Mn1": {"Vzz_1e21_V_per_m2": -0.72, "asymmetry": 0.0, "isotope": "55Mn", "quadrupole_coupling_size_MHz": 5.71, "highest_NQR_line_MHz": 1.71}, "Mn2": {"Vzz_1e21_V_per_m2": 0.57, "asymmetry": 0.9, "isotope": "55Mn", "quadrupole_coupling_size_MHz": 4.56, "highest_NQR_line_MHz": 1.22}, "Mn3": {"Vzz_1e21_V_per_m2": -0.44, "asymmetry": 0.35, "isotope": "55Mn", "quadrupole_coupling_size_MHz": 3.53, "highest_NQR_line_MHz": 1.03}, "Au1": {"Vzz_1e21_V_per_m2": -7.12, "asymmetry": 0.0, "Vzz_axis": "along c", "isotope": "197Au", "quadrupole_coupling_size_MHz": 94.2, "highest_NQR_line_MHz": 47.1}, "Au2": {"Vzz_1e21_V_per_m2": -9.54, "asymmetry": 0.14, "Vzz_axis": "at right angles to c", "isotope": "197Au", "quadrupole_coupling_size_MHz": 126, "highest_NQR_line_MHz": 63.3}, "Au3": {"Vzz_1e21_V_per_m2": -4.1, "asymmetry": 0.32, "Vzz_axis": "at right angles to c", "isotope": "197Au", "quadrupole_coupling_size_MHz": 54.3, "highest_NQR_line_MHz": 27.6}, "Au4": {"Vzz_1e21_V_per_m2": 3.85, "asymmetry": 0.98, "isotope": "197Au", "quadrupole_coupling_size_MHz": 50.9, "highest_NQR_line_MHz": 29.2}, "Au5": {"Vzz_1e21_V_per_m2": 3.95, "asymmetry": 0.29, "Vzz_axis": "at right angles to c", "isotope": "197Au", "quadrupole_coupling_size_MHz": 52.3, "highest_NQR_line_MHz": 26.5}, "Au6": {"Vzz_1e21_V_per_m2": -4.37, "asymmetry": 0.65, "Vzz_axis": "at right angles to c", "isotope": "197Au", "quadrupole_coupling_size_MHz": 57.7, "highest_NQR_line_MHz": 30.8}, "Au7": {"Vzz_1e21_V_per_m2": 2.85, "asymmetry": 0.07, "Vzz_axis": "at right angles to c", "isotope": "197Au", "quadrupole_coupling_size_MHz": 37.7, "highest_NQR_line_MHz": 18.9}, "Au8": {"Vzz_1e21_V_per_m2": 3.18, "asymmetry": 0.97, "Vzz_axis": "at right angles to c", "isotope": "197Au", "quadrupole_coupling_size_MHz": 42.1, "highest_NQR_line_MHz": 24.1}, "Au9": {"Vzz_1e21_V_per_m2": -7.41, "asymmetry": 0.39, "Vzz_axis": "at right angles to c", "isotope": "197Au", "quadrupole_coupling_size_MHz": 97.9, "highest_NQR_line_MHz": 50.2}}}, "ground_state": {"method": "r²SCAN", "program": "dft", "energy_above_hull_meV_per_atom": 6, "magnetic_order": "antiferromagnetic"}, "notes_on_the_results": {"notes": ["At Au7, a coarser mesh of k-points changes the gradient by 10%.", "At Au8, a coarser mesh of k-points changes the gradient by 7%.", "By Löwdin's projections in the DFT code, Au1's d orbitals hold 9.75 electrons, and dxy + dx²−y² − (dxz + dyz)/2 − dz² is 0.00, with z along the axis of Vzz; Au2's d orbitals hold 9.75 electrons, and dxy + dx²−y² − (dxz + dyz)/2 − dz² is 0.00, with z along the axis of Vzz; Au9's d orbitals hold 9.74 electrons, and dxy + dx²−y² − (dxz + dyz)/2 − dz² is 0.00, with z along the axis of Vzz. These counts move charge from anions to cations, so they compare only between sites with like neighbours, and to about 0.03 electron. A positive imbalance makes Vzz more positive, but uneven p orbitals, which aren't counted, often outweigh it.", "The gradient at Au1, Au2, Au3, Au4, Au5, Au6, Au7, Au8 and Au9 is less sure than the known error says. Those of linear gold(I) were 11 to 38% too small, and those of square-planar gold(III) up to 1.9 mm/s off, most of all where the measured one is near zero.", "At Mn1, Mn2 and Mn3, a coarser mesh of k-points may change the gradient by up to a quarter, or by 0.04 × 10²¹ V/m² where it is small.", "Where the asymmetry is near 1, Vzz's sign and axis say little.", "The remaining notes are on the crystal's structure and ground state.", "Its volume ends 7% larger than in the measured structure from which it began, which is beyond the usual error."]}, "run_times": {"this_property": ["r²SCAN single point with electric field gradients (80 atoms, 72 k-points, spin-polarised): 13 min on 60 vCPUs (Intel Xeon).", "r²SCAN single point with electric field gradients on a coarser k-mesh as a check (80 atoms, 40 k-points, spin-polarised): 5.3 min on 16 vCPUs (Intel Xeon).", "r²SCAN single point (80 atoms, 64 k-points, spin-polarised): 16 min on 32 vCPUs (AMD EPYC).", "Together these used 23 vCPU-hours."]}}